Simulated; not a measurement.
{"formula": "Pd5GaAs", "space_group": "P4/mmm", "property": "phonon spectrum", "method": {"name": "harmonic phonons by finite displacements in r²SCAN", "program": "Our DFT code for the forces and phonopy 4.13 for the interpolation, with our own scripts for the force constants and sums", "known_error": "In our tests of r²SCAN, 11 of 136 crystals with a measured structure had an imaginary mode, and in 7 crystals whose lowest mode was at 20i to 73i cm⁻¹, VASP's lay within 9 cm⁻¹ of it."}, "notes": ["The force constants are from frozen waves at 7 distinct wavevectors, on a superlattice that is at least 11 Å across. The softest waves were calculated again with more k-points.", "The electrons are smeared by 0.15 eV, which weakens any anomaly that comes from the Fermi surface.", "The zone's boundary is listed only where a wave doubles the cell.", "In a metal an imaginary mode can depend on the functional: in our test on a compound without moments, one of about 70i cm⁻¹ in r²SCAN was a real 75 in PBEsol.", "The k-points can move a metal's low modes far: in our tests a denser mesh raised one by half in one metal, and made a large imaginary one real in another.", "The dispersion's lines are in the reciprocal axes of the conventional cell, and run from Γ up to the wave that doubles the primitive cell. A point with * is interpolated, which is least sure for the lowest branches, and can make a real mode imaginary.", "A negative frequency is an imaginary one."], "caution": "Some of these results are doubtful; see the notes after them.", "values": {"has_imaginary_modes": true, "most_imaginary_frequency_cm-1": -21, "most_imaginary_at": "A", "highest_frequency_cm-1": 272, "optical_frequencies_at_gamma_cm-1": [82, 82, 103, 103, 116, 125, 125, 131, 132, 147, 158, 158, 202, 202, 203, 235, 241, 241], "frequencies_at_zone_boundary_cm-1": {"A": [-21, 25, 48, 48, 104, 109, 109, 109, 109, 125, 134, 140, 161, 172, 178, 178, 179, 223, 223, 242, 263], "M": [12, 25, 45, 45, 105, 105, 105, 120, 120, 120, 126, 132, 174, 174, 175, 177, 183, 225, 225, 227, 272], "X": [44, 75, 79, 98, 99, 115, 118, 118, 124, 125, 134, 144, 145, 155, 164, 180, 188, 203, 229, 232, 242], "Z": [52, 52, 63, 63, 102, 103, 111, 111, 117, 124, 124, 128, 146, 150, 150, 207, 213, 213, 234, 234, 239], "R": [53, 91, 91, 100, 100, 104, 114, 118, 120, 125, 132, 144, 144, 156, 172, 172, 197, 215, 226, 228, 239]}, "dispersion_cm-1": {"(ζ, 0, 0)": {"ζ = 0": [0, 0, 0, 82, 82, 103, 103, 116, 125, 125, 131, 132, 147, 158, 158, 202, 202, 203, 235, 241, 241], "ζ = 1/8*": [28, 28, 48, 86, 87, 104, 105, 112, 116, 124, 129, 134, 143, 157, 174, 189, 200, 209, 235, 239, 240], "ζ = 1/4*": [52, 52, 76, 94, 95, 99, 104, 114, 115, 125, 127, 138, 146, 155, 171, 191, 193, 208, 234, 237, 238], "ζ = 3/8*": [55, 69, 71, 100, 101, 111, 112, 115, 121, 128, 130, 149, 149, 152, 154, 184, 194, 205, 229, 234, 241], "ζ = 1/2": [44, 75, 79, 98, 99, 115, 118, 118, 124, 125, 134, 144, 145, 155, 164, 180, 188, 203, 229, 232, 242]}, "(ζ, ζ, 0)": {"ζ = 0": [0, 0, 0, 82, 82, 103, 103, 116, 125, 125, 131, 132, 147, 158, 158, 202, 202, 203, 235, 241, 241], "ζ = 1/8*": [29, 39, 71, 79, 99, 104, 105, 107, 117, 120, 127, 130, 143, 170, 175, 185, 192, 211, 234, 237, 242], "ζ = 1/4*": [50, 71, 75, 75, 80, 110, 114, 117, 118, 126, 130, 134, 156, 164, 167, 182, 194, 204, 221, 242, 250], "ζ = 3/8*": [43, 50, 54, 57, 101, 102, 112, 112, 119, 127, 132, 137, 165, 168, 171, 177, 191, 211, 222, 237, 265], "ζ = 1/2": [12, 25, 45, 45, 105, 105, 105, 120, 120, 120, 126, 132, 174, 174, 175, 177, 183, 225, 225, 227, 272]}, "(0, 0, ζ)": {"ζ = 0": [0, 0, 0, 82, 82, 103, 103, 116, 125, 125, 131, 132, 147, 158, 158, 202, 202, 203, 235, 241, 241], "ζ = 1/8*": [16, 16, 29, 80, 80, 104, 104, 116, 125, 125, 131, 133, 144, 156, 156, 204, 204, 204, 235, 241, 241], "ζ = 1/4*": [31, 31, 56, 75, 75, 107, 107, 116, 125, 125, 130, 133, 140, 154, 154, 205, 207, 207, 237, 238, 238], "ζ = 3/8*": [45, 45, 68, 68, 81, 110, 110, 117, 120, 125, 125, 129, 144, 151, 151, 207, 211, 211, 236, 236, 238], "ζ = 1/2": [52, 52, 63, 63, 102, 103, 111, 111, 117, 124, 124, 128, 146, 150, 150, 207, 213, 213, 234, 234, 239]}}, "density_of_states": {"bin_width_cm-1": 20, "percent_of_modes": [0, 1, 8, 7, 7, 18, 13, 10, 11, 7, 5, 8, 6, 1], "percent_imaginary": "<0.1"}, "mean_frequency_cm-1": null, "zero_point_energy_meV_per_atom": null, "vibrational_entropy_J_per_K_mol_atoms": null, "isochoric_heat_capacity_J_per_K_mol_atoms": null}, "structure": {"cell": {"a": 3.957, "c": 6.889}, "sites": [["Pd", "1a", 0, 0, 0], ["Pd", "4i", 0, 0.5, 0.2786], ["Ga", "1c", 0.5, 0.5, 0], ["As", "1b", 0, 0, 0.5]], "relaxed_in": "r²SCAN", "starting_structure": "a calculated one from the Materials Project"}, "ground_state": {"method": "r²SCAN", "program": "our DFT code", "energy_above_hull_meV_per_atom": 0, "magnetic_order": "none"}, "notes_on_the_results": {"notes": ["There are imaginary modes at 1 of the 7 wavevectors that were calculated. The lowest calculated mode is 21i cm⁻¹ at A. It has 100% of its kinetic energy on Pd, and moves the atoms mostly perpendicular to c. Pd moves furthest. So the crystal, as calculated, would probably distort at 0 K, unless zero-point motion prevents it. Heat can make such a structure stable, which harmonic phonons can't show.", "The sums over the modes don't count as values, since they need every mode to be real. With every imaginary mode taken as a real one of the same size, the sums over the zone give a mean frequency of 142 cm⁻¹, a zero-point energy of 26.3 meV per atom, and at 298 K an entropy of 37.5 and a heat capacity of 23.9 J/(K·mol of atoms)."]}, "run_times": {"this_property": ["Our DFT code, r²SCAN single point, 2 runs (7 atoms): 19 s (1,024 k-points) and 41 s (2,352 k-points) on 4 vCPUs (AMD EPYC).", "Our DFT code, r²SCAN single point, 35 runs: from 26 s (7 atoms, 1,024 k-points) to 3.2 min (28 atoms, 256 k-points) on 16 vCPUs, summing to 46 min.", "phonopy, phonon spectrum and thermal properties from given force constants (7 atoms): 1 s on 4 vCPUs (Intel Xeon).", "phonopy, phonon density of states from given force constants (7 atoms): 1 s on 4 vCPUs (Intel Xeon).", "phonopy, phonon dispersion from given force constants (7 atoms): 1 s on 4 vCPUs (Intel Xeon).", "Together these used 12 vCPU-hours."]}}